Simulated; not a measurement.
{"formula": "MnNiGe", "space_group": "P6_3/mmc", "property": "electric field gradients and quadrupole couplings", "method": {"name": "r²SCAN", "program": "our DFT code", "known_error": "In our tests on 74 crystals, none a known magnet or with a U, 83 quadrupole couplings lay typically 10% from the measured ones, but small ones can be far off, and in four salts with nearly degenerate d orbitals Fe's Mössbauer splittings were mostly 1.6 to 3 times too large."}, "notes": ["The gradients are for atoms at rest. Vzz is the tensor's principal value of largest size. A coupling is the size of eQVzz/h, for the isotope's tabulated quadrupole moment Q (Stone, IAEA, INDC(NDS)-0833, 2021).", "The gradient at Ni is less sure than the known error says. In our repeats of gradients over 0.3 × 10²¹ V/m² that passed our other checks, our DFT code's and VASP's sizes differed by over a quarter at 17 of 48 sites of Ni and 12 of 44 of Ir, against 4% of all others.", "The gradients are those of the magnetic state, whose order, uneven filling of the orbitals or slight distortion can give a site a gradient or an asymmetry that the structure's symmetry forbids. Where it makes a site's atoms differ, the largest is given. An NQR line leaves out the hyperfine field of that order, which would split it.", "The remaining notes are on the crystal's structure and ground state.", "A non-collinear magnetic order, of which none was calculated, may be lower.", "r²SCAN can give a metal moments that are too large, or that the real one lacks, and can choose the wrong order.", "r²SCAN's large moments on Mn made several metals' volumes over 5% too large in our tests."], "caution": "Some of these results are doubtful; see the notes after them.", "structure": {"cell": {"a": 4.066, "c": 5.476}, "sites": [["Mn", "2a", 0, 0, 0], ["Ni", "2c", "1/3", "2/3", 0.25], ["Ge", "2d", "1/3", "2/3", 0.75]], "relaxed_in": "r²SCAN", "starting_structure": "a calculated one from the Materials Project"}, "values": {"sites": {"Mn": {"Vzz_1e21_V_per_m2": 0.62, "asymmetry": 0.29, "Vzz_axis": "at right angles to c", "isotope": "55Mn", "quadrupole_coupling_size_MHz": 4.96, "highest_NQR_line_MHz": 1.47}, "Ni": {"Vzz_1e21_V_per_m2": 2.28, "asymmetry": 0.57, "isotope": "61Ni", "quadrupole_coupling_size_MHz": 8.94, "highest_NQR_line_MHz": 4.71}, "Ge": {"Vzz_1e21_V_per_m2": 12.7, "asymmetry": 0.09, "isotope": "73Ge", "quadrupole_coupling_size_MHz": 60.2, "highest_NQR_line_MHz": 10.0}}}, "ground_state": {"method": "r²SCAN", "program": "our DFT code", "energy_above_hull_meV_per_atom": 39, "magnetic_order": "antiferromagnetic"}, "notes_on_the_results": {"notes": ["By Löwdin's projections, Mn's d orbitals hold 5.64 electrons, and dxy + dx²−y² − (dxz + dyz)/2 − dz² is +0.01, with z along the axis of Vzz. These counts move charge from anions to cations, so they compare only between sites with like neighbours, and to about 0.03 electron. A positive imbalance makes Vzz more positive, but uneven p orbitals, which aren't counted, often outweigh it.", "At Ni and Ge, a coarser mesh of k-points may change the gradient by up to a quarter, or by 0.04 × 10²¹ V/m² where it is small.", "The remaining notes are on the crystal's structure and ground state.", "The crystal lies 39 meV per atom above another structure of this formula, one from our own calculations in space group P-62m.", "In its magnetic order, a distortion strains the crystal by up to 0.6% and shifts atoms by up to 0.02 Å, which is averaged out in the structure that is given."]}, "run_times": {"this_property": ["Our DFT code, r²SCAN single point with electric field gradients, 2 runs (12 atoms, spin-polarised): 28 s (540 k-points) and 45 s (1,232 k-points) on 16 vCPUs (AMD EPYC).", "Our DFT code, r²SCAN single point (12 atoms, 720 k-points, spin-polarised): 42 s on 16 vCPUs (AMD EPYC).", "Together these used 31 vCPU-minutes."]}}